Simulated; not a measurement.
{"formula": "HfZrC", "space_group": "P3m1", "property": "orbital make-up of the electronic states", "method": {"name": "r²SCAN, with Löwdin's projections of the states", "program": "our DFT code", "known_error": "In our tests on 61 crystals, our DFT code and VASP agreed within 0.05 eV on a centre and 1 point on a share nine times in ten, but another choice of orbitals often changes a share by 10 to 60% of itself, and typically moves a centre by 0.1 eV, or by 0.3 for an early metal's d and 0.7 for a metal's p."}, "notes": ["Our DFT code projects the states on free atoms' orbitals, made orthogonal by Löwdin's method, and our own script averages over energy, so counts and shares are approximate.", "A shell's centre is the mean energy of the middle 80% of its filled states, over all its element's atoms, and its marks are the means around their 10% and 90% points. Its count includes its share of the bonds, so a formally empty shell has one too.", "Energies are from the Fermi level, and states are counted down to −17 eV. A shell may have gaps between its marks, so its centre is a mean and needn't be a level. Weight in a distant band can pull a mark far out, and the centre too.", "Densities of states are of both spins, and are converged to about 5%, except beside narrow peaks and in dips. Those at the Fermi level are averaged over about 0.1 eV, so beside a steep edge they take in its tail.", "The rest of the states lies in shells that aren't named, such as most elements' outer s, or in no orbital, as between the atoms. Most metals' empty p shells aren't projected on, so their neighbours' counts and shares take in part of that weight.", "These states are calculated without spin–orbit coupling, which would split Hf 5d."], "structure": {"cell": {"a": 3.304, "c": 5.38}, "sites": [["Hf", "1a", 0, 0, 0], ["Zr", "1b", "1/3", "2/3", 0.4696], ["C", "1c", "2/3", "1/3", 0.2291]], "relaxed_in": "r²SCAN", "starting_structure": "a calculated one from the Alexandria database"}, "values": {"filled_shells": {"Hf 5d": {"electrons_per_atom": 2.9, "centre_eV": -2.22, "lower_mark_eV": null, "upper_mark_eV": -0.4}, "Zr 4d": {"electrons_per_atom": 2.9, "centre_eV": -2.1, "lower_mark_eV": null, "upper_mark_eV": -0.4}, "C 2p": {"electrons_per_atom": 3.3, "centre_eV": -3.31, "lower_mark_eV": -4.8, "upper_mark_eV": -1.9}}, "states_at_the_fermi_level_per_eV_per_atom": 0.53, "mean_states_per_eV_per_atom_in_ranges_from_the_fermi_level": {"−1.5 to 0 eV": 0.75, "−0.3 to 0 eV": 0.49, "0 to 0.3 eV": 0.85, "0 to 1.5 eV": 0.47}, "shares_at_the_fermi_level_percent": {"Zr 4d": 42, "Hf 5d": 38, "C 2p": 7, "the rest": 12}, "states_at_the_fermi_level_per_eV_per_atom_of_its_element": {"Hf 5d": 0.6, "Zr 4d": 0.67, "C 2p": 0.12}}, "ground_state": {"method": "r²SCAN", "program": "our DFT code", "energy_above_hull_meV_per_atom": 59, "magnetic_order": "none"}, "notes_on_the_results": {"notes": ["Part of Hf 5d lies far down, among the s bands, which pull its lower mark down to −7.1 eV, so that isn't given as a value.", "Part of Zr 4d lies far down, among the s bands, which pull its lower mark down to −6.5 eV, so that isn't given as a value.", "Within 1.5 eV of the Fermi level the density of states, per eV and atom and averaged over about 0.1 eV, is highest (1.23) at −0.75 eV. It stays above half of that from −0.97 to −0.33 eV. Within 1.5 eV of the Fermi level it is lowest (0.18) at +1.10 eV."]}, "run_times": {"this_property": ["Our DFT code, r²SCAN single point with density of states (3 atoms, 1,008 k-points, 6,348-point k-mesh for the density of states): 31 s on 4 vCPUs (AMD EPYC)."]}}